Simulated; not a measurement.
{"formula": "C10H20N2O2", "space_group": "P-1", "property": "relaxed structure and formation energy", "method": {"name": "r²SCAN+rVV10", "program": "dft", "known_error": "On molecular and organic crystals with hydrogen in our tests, none with a Hubbard U, it put 14 formation energies 0.1 eV per atom below their measured enthalpies, and made volumes 5% too small, on average. Its competing phases and elements may have used any of our builds. Put on one zero, their energies agreed within 0.13 meV per atom in nine of ten, but about one magnetic run in fifty ended in another state."}, "notes": ["The hull is built from a list of measured and predicted phases of these elements, in the same method. Most of those were relaxed by a learned potential and then loosely by DFT, which in a few left the potential's cell as it was.", "The formation energy leaves out zero-point energy, which matters with so much hydrogen, and in our tests those of compounds rich in N–H bonds lay 0.06 to 0.19 eV per atom below their measured enthalpies.", "The cohesive energy is relative to free atoms, and not to free molecules.", "An organic compound can lie far above the hull and still keep, since its bonds change only over high barriers.", "The groups are judged by their atoms' distances, and leave out bonds to metals.", "A label such as C1 counts that element's sites, in the structure's order.", "The formation energy is relative to graphite, H₂ molecules, O₂ molecules and N₂ molecules.", "Our list of phases has no other structure of this formula, so none was compared.", "In a crystal of molecules, the gap in r²SCAN+rVV10 was typically 35 to 45% narrower than by G₀W₀ in our tests."], "values": {"formation_energy_eV_per_atom": -0.304, "energy_above_hull_meV_per_atom": 69, "cohesive_energy_eV_per_atom": 4.39, "band_gap_eV": 4.83, "gap_is_direct": true, "least_direct_gap_eV": 4.83, "density_g_per_cm3": 1.21, "volume_Å3_per_atom": 8.07, "magnetic_order": "none", "covalent_groups_of_non_metals_per_formula_unit": {"C10H20N2O2": 1}, "dimensions_of_bonding": 0, "is_polar": false, "nearest_neighbours_Å": {"H–N": 1.02, "C–H": 1.09, "C–O": 1.23}, "neighbours": {"C1": "1 O at 1.23 Å, 1 N at 1.37 Å and 1 C at 1.50 Å", "C2, C5 and C7": "2 H at 1.09 to 1.10 Å (107 to 109° apart) and 2 C at 1.50 to 1.53 Å (C–C–C 111 to 113°)", "C3, C6 and C9": "3 H at 1.09 to 1.10 Å and 1 C at 1.52 Å", "C4": "1 H at 1.10 Å and 3 C (2 at 1.52 and 1 at 1.53 Å)", "C8": "1 O at 1.24 Å and 2 N at 1.33 and 1.40 Å", "C10": "2 H at 1.09 Å (108° apart), 1 N at 1.45 Å and 1 C at 1.53 Å (N–C–C 111°)", "H1, H2, H3, H4, H5, H6, H7, H9, H10, H11, H12, H13, H15, H16, H17, H18, H19 and H20": "1 C at 1.09 to 1.10 Å", "H8 and H14": "1 N at 1.02 to 1.03 Å, facing 1 O at 1.78 to 1.90 Å (N–H···O 132 to 175°)", "O1 and O2": "1 C at 1.23 to 1.24 Å", "N1 and N2": "1 H at 1.02 to 1.03 Å and 2 C at 1.33 to 1.45 Å (C–N–C 124 to 129°)"}, "lowest_mixture_of_other_formulas": [{"formula": "NH3·H2O", "space_group": "Pbca", "share_of_atoms": 0.412, "formation_energy_eV_per_atom": -0.675}, {"formula": "CH4", "space_group": "I-43m", "share_of_atoms": 0.368, "formation_energy_eV_per_atom": -0.258, "structure_is_from": "the Materials Project"}, {"formula": "C", "share_of_atoms": 0.221}], "energy_above_that_mixture_meV_per_atom": 69}, "structure": {"cell": {"a": 4.637, "b": 9.429, "c": 12.887, "alpha": 79.2, "beta": 90.68, "gamma": 82.85}, "sites": [["C", "2i", 0.001, 0.2536, 0.4275], ["C", "2i", 0.0153, 0.2119, 0.2414], ["C", "2i", 0.0284, 0.1951, 0.0504], ["C", "2i", 0.1418, 0.835, 0.849], ["C", "2i", 0.1448, 0.8102, 0.6547], ["C", "2i", 0.1885, 0.9948, 0.8226], ["C", "2i", 0.3693, 0.3784, 0.7661], ["C", "2i", 0.4225, 0.1933, 0.5569], ["C", "2i", 0.469, 0.5509, 0.158], ["C", "2i", 0.4612, 0.6343, 0.3332], ["H", "2i", 0.086, 0.8316, 0.0166], ["H", "2i", 0.0196, 0.936, 0.1986], ["H", "2i", 0.0423, 0.3271, 0.218], ["H", "2i", 0.0634, 0.3095, 0.0303], ["H", "2i", 0.1524, 0.9262, 0.6259], ["H", "2i", 0.2852, 0.0275, 0.8908], ["H", "2i", 0.1589, 0.4433, 0.7418], ["H", "2i", 0.1934, 0.3906, 0.5511], ["H", "2i", 0.3322, 0.0175, 0.7567], ["H", "2i", 0.2331, 0.1499, 0.254], ["H", "2i", 0.3555, 0.7685, 0.863], ["H", "2i", 0.2535, 0.6108, 0.1354], ["H", "2i", 0.2418, 0.1289, 0.0605], ["H", "2i", 0.2915, 0.0664, 0.4567], ["H", "2i", 0.2652, 0.7128, 0.3154], ["H", "2i", 0.3669, 0.7547, 0.6671], ["H", "2i", 0.3247, 0.2703, 0.8048], ["H", "2i", 0.3953, 0.5287, 0.3681], ["H", "2i", 0.4394, 0.4397, 0.1947], ["H", "2i", 0.4125, 0.4541, 0.9143], ["O", "2i", 0.0805, 0.6236, 0.5564], ["O", "2i", 0.3719, 0.9018, 0.4078], ["N", "2i", 0.2371, 0.1658, 0.4785], ["N", "2i", 0.3636, 0.3202, 0.5882]], "relaxed_in": "r²SCAN+rVV10", "before_relaxation": {"source": "a measured one from the Crystallography Open Database", "space_group": "P-1", "cell": {"a": 4.846, "b": 9.544, "c": 13.205, "alpha": 78.88, "beta": 87.97, "gamma": 81.23}, "sites": [["C", "2i", 0.0234, 0.2577, 0.4284], ["C", "2i", 0.0561, 0.2189, 0.2466], ["C", "2i", 0.0804, 0.2147, 0.0578], ["C", "2i", 0.0817, 0.8259, 0.8422], ["C", "2i", 0.109, 0.8039, 0.6515], ["C", "2i", 0.1093, 0.9853, 0.8202], ["C", "2i", 0.3795, 0.3613, 0.7605], ["C", "2i", 0.418, 0.1939, 0.5537], ["C", "2i", 0.459, 0.5812, 0.1644], ["C", "2i", 0.4685, 0.637, 0.3425], ["H", "2i", 0.02, 0.808, 0.002], ["H", "2i", 0.077, 0.961, 0.191], ["H", "2i", 0.079, 0.326, 0.227], ["H", "2i", 0.084, 0.323, 0.04], ["H", "2i", 0.111, 0.914, 0.626], ["H", "2i", 0.185, 0.012, 0.88], ["H", "2i", 0.189, 0.42, 0.748], ["H", "2i", 0.224, 0.385, 0.555], ["H", "2i", 0.239, 0.01, 0.755], ["H", "2i", 0.247, 0.164, 0.256], ["H", "2i", 0.267, 0.768, 0.851], ["H", "2i", 0.271, 0.636, 0.153], ["H", "2i", 0.277, 0.164, 0.065], ["H", "2i", 0.292, 0.078, 0.458], ["H", "2i", 0.293, 0.704, 0.333], ["H", "2i", 0.304, 0.755, 0.662], ["H", "2i", 0.341, 0.259, 0.79], ["H", "2i", 0.419, 0.537, 0.369], ["H", "2i", 0.428, 0.481, 0.195], ["H", "2i", 0.456, 0.416, 0.904], ["O", "2i", 0.0569, 0.6192, 0.5565], ["O", "2i", 0.3888, 0.9031, 0.4116], ["N", "2i", 0.2434, 0.1679, 0.479], ["N", "2i", 0.3633, 0.3218, 0.5818]]}}, "measured": ["Measured at 98 K: a = 4.846 Å, b = 9.544 Å, c = 13.205 Å, α = 78.88°, β = 87.97° and γ = 81.23° (Hashizume et al., Acta Crystallographica B, 2003; COD 2103903). The relaxed volume is 7.3% smaller. In the measured cell, the relaxed fractional coordinates put the farthest atom 0.56 Å from its measured place."], "notes_on_the_results": {"notes": ["DFT reaches this structure both by itself and after a learned potential has taken the relaxation's first steps. No distortion of lower symmetry was looked for, except any that an order of spins or orbitals brings, so the crystal may be unstable against one.", "Its volume ends 7% smaller than in the measured structure from which it began. The calculation leaves out thermal and zero-point expansion.", "The strongest bonds, judged by their lengths, form separate C₁₀H₂₀O₂N₂ groups, and the shortest contact between those is H–O at 1.78 Å. Between atoms other than H it is O–N at 2.81 Å.", "No moments survive from a start with parallel spins.", "The band gap is direct, at the zone-boundary point k = (0, 0, 0.5). The valence bands are as high at a point near k = (0.15, 0.01, 0.48), to within 0.01 eV. Here k is in the reciprocal axes of the conventional cell."]}, "run_times": {"relaxation_and_ground_state": ["The learned potential PET-MAD, first guess at the structure, which DFT may not use (68 atoms): 28 s on 4 vCPUs (Intel Xeon).", "r²SCAN+rVV10 single point, 2 runs (68 atoms, 16 k-points, spin-polarised): 13 to 23 s each on 16 vCPUs.", "r²SCAN+rVV10 relaxation, 4 runs (68 atoms): from 7 s (20 k-points, 2 steps) to 38 s (16 k-points, 14 steps) on 16 vCPUs, summing to 83 s.", "r²SCAN+rVV10 single point with band energies, 2 runs (68 atoms, 20 k-points): 11 s (bands at 31 k-points) and 21 s (bands at 82 k-points) on 16 vCPUs (AMD EPYC).", "Together these used 42 vCPU-minutes."]}}